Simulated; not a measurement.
{"formula": "Ca2SnVO6", "space_group": "P2_1/c", "property": "refractive index and optical absorption", "method": {"name": "r²SCAN+U by independent particles, moved to HSE06's gap, without excitons, local fields, phonons or spin–orbit coupling", "program": "dft", "known_error": "We have no test on magnets, and in our tests on 54 other crystals with direct gaps over 1.2 eV, it missed the refractive index measured below the gap by 3% on average."}, "notes": ["The onsets share the error of HSE06's gap. In our tests on seven magnetic oxides of Ti or V, HSE06's gap was 0.9 to 2.2 eV wider than the measured one.", "The remaining notes are on the crystal's structure and ground state.", "r²SCAN+U can choose the wrong magnetic order, or give one to a crystal that really has none.", "A U can give moments to a compound with one d electron that really has none, as it does the metal SrVO₃, and VO₂, whose ions really pair."], "caution": "Some of these results are doubtful; see the notes after them.", "structure": {"cell": {"a": 5.383, "b": 5.553, "c": 9.403, "beta": 124.38}, "sites": [["Ca", "4e", 0.262, 0.0508, 0.7504], ["Sn", "2a", 0, 0, 0], ["V", "2d", 0.5, 0, 0.5], ["O", "4e", 0.1638, 0.0303, 0.255], ["O", "4e", 0.2622, 0.6936, 0.0438], ["O", "4e", 0.3528, 0.2092, 0.0506]], "relaxed_in": "r²SCAN+U (U = 1 eV on V)", "starting_structure": "a calculated one from the Alexandria database"}, "values": {"refractive_index_at_long_wavelengths": 2.06, "electronic_permittivity": 4.25, "refractive_index_at_589_nm": 2.13, "refractive_index_at_589_nm_by_polarisation": {"at 47° from c": 2.08, "along b": 2.13, "at 13° from a": 2.16}, "birefringence_at_long_wavelengths": 0.073, "birefringence_at_589_nm": 0.083, "abbe_number": 20, "onset_of_direct_absorption_at_1_per_μm_eV": 2.97, "onset_above_band_gap_eV": 0.21, "onset_of_direct_absorption_at_10_per_μm_eV": 4.59, "direct_absorption_at_589_nm_per_μm": 0, "efficiency_of_an_ideal_solar_cell_0.5_μm_thick_by_direct_absorption_percent": 3.7}, "ground_state": {"method": "r²SCAN+U", "program": "dft", "energy_above_hull_meV_per_atom": 28, "magnetic_order": "ferromagnetic"}, "notes_on_the_results": {"notes": ["Every transition is moved up by 1.64 eV, which makes the least direct gap 2.83 eV, as in HSE06. The band gap in HSE06 is 2.76 eV, and without phonons nothing is absorbed between the two.", "The transition across r²SCAN+U's least direct gap, at Γ, is forbidden or nearly so: its Kane energy 2|p|²/m is under 0.01 eV. The first transition at that point whose mean Kane energy is 1 eV or more lies 2.12 eV higher.", "Some polarisation reaches 1 per μm at 2.93 eV, and at 3.03 eV all of them do, a spread of 0.10 eV. The first polarisation lies at 9° from a and the last at 45° from c, 71° apart.", "Up to 10 eV, the mean ε₂, smoothed, has 5 peaks, of which the lowest in energy and the most prominent are 0.63 at 3.2 eV, 3.8 at 4.9 eV, 4.0 at 5.6 eV and 4.7 at 7.5 eV.", "Sunlight (AM1.5G) offers 3.4 mA/cm² above the band gap of 2.76 eV, of which a film 500 nm thick on a mirror, with no reflection at its front, absorbs 1.7 by direct transitions. With only the radiative loss of a perfect absorber with that gap, a film's efficiency would be 3.7%. That is as uncertain as the absorption near the edge.", "The shift exceeds the gap that it corrects, so the strength of the absorption near the edge is uncertain. Where that absorption is strong, the index is uncertain too, even at long wavelengths. In a magnet one shift for all transitions is crude, and those within an ion's own shell, which colour many such crystals, are missing."]}, "run_times": {"this_property": ["HSE06 single point with band energies (20 atoms, 36 k-points, bands at 8 k-points, spin-polarised): 82 s on 16 vCPUs (AMD EPYC).", "r²SCAN+U single point with independent-particle optics, 2 runs (20 atoms, 192 k-points, spin-polarised): 69 s (1 k-point for the optics, 56 empty bands) and 19 min (84 empty bands) on 16 vCPUs (AMD EPYC).", "Together these used 5.8 vCPU-hours."]}}